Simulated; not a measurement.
{"formula": "GeSb2Te4", "space_group": "R-3m", "property": "refractive index and optical absorption", "method": {"name": "r²SCAN+rVV10 by independent particles, moved to HSE06's gap, without excitons, local fields, phonons or spin–orbit coupling", "program": "dft", "known_error": "In our test on PbTe, whose gap spin–orbit coupling nearly closes, this method falsely made it a solar cell of 28% efficiency."}, "notes": ["Local fields would lower the index and the absorption most for light polarised perpendicular to its layers. In our tests on four layered semiconductors, that index less the one within the layers was 0.2 to 0.6 too high, so a large birefringence may be half the real one, and a small one many times too small or of the wrong sign. If p, d or f levels of Sb and Te form a band edge, spin–orbit coupling mixes them, which can shrink the spread between polarisations.", "Coordinates of k are in the reciprocal axes of the conventional cell.", "The remaining notes are on the crystal's structure and ground state.", "Without spin–orbit coupling, a narrow gap in r²SCAN+rVV10 of a compound of Sb, Te, Hg or Tl can be too wide as well as too narrow.", "With spin–orbit coupling a gap in r²SCAN+rVV10 is usually too narrow, so it needn't be nearer the real one than the gap without."], "caution": "Some of these results are doubtful; see the notes after them.", "structure": {"cell": {"a": 4.26, "c": 41.376}, "sites": [["Ge", "3a", 0, 0, 0], ["Sb", "6c", 0, 0, 0.4224], ["Te", "6c", 0, 0, 0.1302], ["Te", "6c", 0, 0, 0.2928]], "relaxed_in": "r²SCAN+rVV10", "starting_structure": "a calculated one from the Alexandria database"}, "values": {"refractive_index_at_long_wavelengths": 6.36, "electronic_permittivity": 40.4, "refractive_index_at_589_nm": 4.92, "refractive_index_at_589_nm_by_polarisation": {"across c": 4.46, "along c": 5.74}, "birefringence_at_long_wavelengths": 0.567, "birefringence_at_589_nm": 1.285, "abbe_number": null, "onset_of_direct_absorption_at_1_per_μm_eV": 0.65, "onset_above_band_gap_eV": 0.13, "onset_of_direct_absorption_at_10_per_μm_eV": 1.08, "direct_absorption_at_589_nm_per_μm": 130, "efficiency_of_an_ideal_solar_cell_0.5_μm_thick_by_direct_absorption_percent": 14.6}, "measured": ["Measured on GeSb2Te4 (rock salt, Fm-3m): refractive index 3.6 (film, at 650 nm, metastable crystalline).", "Measured on GeSb2Te4 (rock salt, Fm-3m): refractive index 3.6 (film, at 650 nm).", "Measured on GeSb2Te4 (amorphous): refractive index 4.1 (film, at 650 nm)."], "ground_state": {"method": "r²SCAN+rVV10", "program": "dft", "energy_above_hull_meV_per_atom": 8, "magnetic_order": "none"}, "notes_on_the_results": {"notes": ["Spin–orbit coupling takes much of HSE06's gap, so this spectrum, which lacks it, may be far from the real one.", "Every transition is moved up by 0.23 eV, which makes the least direct gap 0.60 eV, as in HSE06. The band gap in HSE06 is 0.52 eV, and without phonons nothing is absorbed between the two.", "The transition across r²SCAN+rVV10's least direct gap, at the zone-boundary point k = (0, 0, 1.5), is allowed: its Kane energy 2|p|²/m is 6.3 eV, as a mean over polarisations (9.4 across c and 0.00 along c). That is summed over the 2 transitions within about 0.03 eV of the lowest.", "Some polarisation reaches 1 per μm at 0.63 eV, and at 0.73 eV all of them do, a spread of 0.10 eV. By axis, it is first reached at 0.63 eV across c and 0.73 eV along c.", "Up to 8 eV, the mean ε₂, smoothed, has peaks of 77 at 1.7 eV and 6.2 at 7.4 eV.", "Light of 589 nm lies above the direct gap, so the index there is the real part of a complex one, which we haven't tested and which can change fast with the wavelength. The mean index doesn't rise from 656 nm to 486, where it is 6.67 and 3.50, so it has no Abbe number.", "Sunlight (AM1.5G) offers 66.1 mA/cm² above the band gap of 0.52 eV, of which a film 500 nm thick on a mirror, with no reflection at its front, absorbs 61.1. With only the radiative loss of a perfect absorber with that gap, a film's efficiency would be 14.6%.", "Spin–orbit coupling, which is left out, narrows the least direct gap by 0.43 eV, and may move the onsets by as much. A solar cell's efficiency could be far from this one.", "Spin–orbit coupling may invert these bands, which would make this spectrum's edge false.", "The onsets share the error of HSE06's gap. In our tests on 27 semiconductors to which it gave under 1 eV, HSE06 missed the measured gap by 0.2 eV on average."]}, "run_times": {"this_property": ["HSE06 single point with band energies (7 atoms, 100 k-points, bands at 8 k-points): 2.6 min on 16 vCPUs (Intel Xeon).", "r²SCAN+rVV10 single point with independent-particle optics, 2 runs (7 atoms, 169 k-points): 16 s (1 k-point for the optics, 10 empty bands) and 2.8 min (39 empty bands) on 4 vCPUs (AMD EPYC).", "Together these used 53 vCPU-minutes."]}}